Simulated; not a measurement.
{"formula": "Pb8Zr5Ti3O24", "space_group": "Pm", "property": "electric field gradients and quadrupole couplings", "method": {"name": "r²SCAN", "program": "dft", "known_error": "In our tests on 74 crystals, 83 quadrupole couplings of various elements lay typically 10% from the measured ones, and within 25% four times in five, though small ones can be far off."}, "notes": ["The gradients are for atoms at rest. Vzz is the tensor's principal value of largest size. A coupling is the size of eQVzz/h, for the isotope's tabulated quadrupole moment Q (Stone, IAEA, INDC(NDS)-0833, 2021). A site's number counts its element's sites in the structure's order.", "Spin–orbit coupling is left out, which can move the gradients at and beside Pb. In our tests it moved some heavy elements' by next to nothing, and Bi's in Bi₂Se₃ by over half.", "We haven't compared a gradient at Pb1, Pb2, Pb3 and Pb4 with measurement, so the known error doesn't cover it.", "The remaining notes are on the crystal's structure and ground state.", "The gap in r²SCAN is typically 20 to 30% too narrow, by our tests.", "With spin–orbit coupling a gap in r²SCAN is usually too narrow, so it needn't be nearer the real one than the gap without."], "caution": "Some of these results are doubtful; see the notes after them.", "structure": {"cell": {"a": 8.186, "b": 8.097, "c": 8.428, "beta": 91}, "sites": [["Pb", "2c", 0, 0.2483, 0], ["Pb", "2c", 0.035, 0.2499, 0.53], ["Pb", "2c", 0.487, 0.251, 0.5117], ["Pb", "2c", 0.5142, 0.2606, 0.0222], ["Zr", "1a", 0.2794, 0, 0.2342], ["Zr", "1a", 0.7714, 0, 0.7322], ["Zr", "1a", 0.7816, 0, 0.2421], ["Zr", "1b", 0.7731, 0.5, 0.7322], ["Zr", "1b", 0.7842, 0.5, 0.2432], ["Ti", "1a", 0.2805, 0, 0.7485], ["Ti", "1b", 0.2737, 0.5, 0.2426], ["Ti", "1b", 0.2797, 0.5, 0.7532], ["O", "1a", 0.0356, 0, 0.2171], ["O", "1a", 0.0538, 0, 0.6993], ["O", "1a", 0.2778, 0, 0.9596], ["O", "1a", 0.3065, 0, 0.4713], ["O", "1a", 0.5244, 0, 0.7214], ["O", "1a", 0.5343, 0, 0.1887], ["O", "1a", 0.7831, 0, 0.4779], ["O", "1a", 0.8152, 0, 0.9694], ["O", "1b", 0.0485, 0.5, 0.2211], ["O", "1b", 0.0538, 0.5, 0.7019], ["O", "1b", 0.2849, 0.5, 0.9615], ["O", "1b", 0.3024, 0.5, 0.4564], ["O", "1b", 0.5241, 0.5, 0.7171], ["O", "1b", 0.533, 0.5, 0.1964], ["O", "1b", 0.7887, 0.5, 0.4784], ["O", "1b", 0.8102, 0.5, 0.9712], ["O", "2c", 0.2869, 0.2515, 0.7074], ["O", "2c", 0.302, 0.2596, 0.2118], ["O", "2c", 0.7871, 0.2508, 0.196], ["O", "2c", 0.8184, 0.2501, 0.7211]], "relaxed_in": "r²SCAN", "starting_structure": "a calculated one from the Open Quantum Materials Database"}, "values": {"sites": {"Pb1": {"Vzz_1e21_V_per_m2": 14.4, "asymmetry": 0.95}, "Pb2": {"Vzz_1e21_V_per_m2": -11.8, "asymmetry": 0.36}, "Pb3": {"Vzz_1e21_V_per_m2": -25.2, "asymmetry": 0.71}, "Pb4": {"Vzz_1e21_V_per_m2": -21.0, "asymmetry": 0.65}, "Zr1": {"Vzz_1e21_V_per_m2": -7.91, "asymmetry": 0.33, "isotope": "91Zr", "quadrupole_coupling_size_MHz": 33.7, "highest_NQR_line_MHz": 9.9}, "Zr2": {"Vzz_1e21_V_per_m2": 7.62, "asymmetry": 0.35, "isotope": "91Zr", "quadrupole_coupling_size_MHz": 32.4, "highest_NQR_line_MHz": 9.51}, "Zr3": {"Vzz_1e21_V_per_m2": 3.23, "asymmetry": 0.21, "isotope": "91Zr", "quadrupole_coupling_size_MHz": 13.7, "highest_NQR_line_MHz": 4.08}, "Zr4": {"Vzz_1e21_V_per_m2": 7.99, "asymmetry": 0.1, "isotope": "91Zr", "quadrupole_coupling_size_MHz": 34.0, "highest_NQR_line_MHz": 10.2}, "Zr5": {"Vzz_1e21_V_per_m2": -4.78, "asymmetry": 1.0, "isotope": "91Zr", "quadrupole_coupling_size_MHz": 20.3, "highest_NQR_line_MHz": 5.38}, "Ti1": {"Vzz_1e21_V_per_m2": 4.55, "asymmetry": 0.98, "isotope": "49Ti", "quadrupole_coupling_size_MHz": 27.2, "highest_NQR_line_MHz": 5.23}, "Ti2": {"Vzz_1e21_V_per_m2": 3.26, "asymmetry": 0.19, "Vzz_axis": "at 24° to its shortest bond (to O)", "isotope": "49Ti", "quadrupole_coupling_size_MHz": 19.5, "highest_NQR_line_MHz": 4.15}, "Ti3": {"Vzz_1e21_V_per_m2": -4.49, "asymmetry": 0.28, "Vzz_axis": "towards a neighbouring O", "isotope": "49Ti", "quadrupole_coupling_size_MHz": 26.8, "highest_NQR_line_MHz": 5.71}, "O1": {"Vzz_1e21_V_per_m2": -1.84, "asymmetry": 0.87, "isotope": "17O", "quadrupole_coupling_size_MHz": 1.14, "highest_NQR_line_MHz": 0.307}, "O2": {"Vzz_1e21_V_per_m2": -1.57, "asymmetry": 0.88, "isotope": "17O", "quadrupole_coupling_size_MHz": 0.974, "highest_NQR_line_MHz": 0.263}, "O3": {"Vzz_1e21_V_per_m2": 1.33, "asymmetry": 0.76, "isotope": "17O", "quadrupole_coupling_size_MHz": 0.824, "highest_NQR_line_MHz": 0.227}, "O4": {"Vzz_1e21_V_per_m2": 2.6, "asymmetry": 0.47, "isotope": "17O", "quadrupole_coupling_size_MHz": 1.61, "highest_NQR_line_MHz": 0.465}, "O5": {"Vzz_1e21_V_per_m2": 1.45, "asymmetry": 0.85, "isotope": "17O", "quadrupole_coupling_size_MHz": 0.895, "highest_NQR_line_MHz": 0.243}, "O6": {"Vzz_1e21_V_per_m2": 1.97, "asymmetry": 0.66, "isotope": "17O", "quadrupole_coupling_size_MHz": 1.22, "highest_NQR_line_MHz": 0.342}, "O7": {"Vzz_1e21_V_per_m2": -1.63, "asymmetry": 0.0, "isotope": "17O", "quadrupole_coupling_size_MHz": 1.01, "highest_NQR_line_MHz": 0.303}, "O8": {"Vzz_1e21_V_per_m2": -2.17, "asymmetry": 0.56, "isotope": "17O", "quadrupole_coupling_size_MHz": 1.34, "highest_NQR_line_MHz": 0.381}, "O9": {"Vzz_1e21_V_per_m2": -0.84, "asymmetry": 0.07, "isotope": "17O", "quadrupole_coupling_size_MHz": 0.518, "highest_NQR_line_MHz": 0.155}, "O10": {"Vzz_1e21_V_per_m2": -1.21, "asymmetry": 0.7, "isotope": "17O", "quadrupole_coupling_size_MHz": 0.747, "highest_NQR_line_MHz": 0.208}, "O11": {"Vzz_1e21_V_per_m2": 0.89, "asymmetry": 0.76, "isotope": "17O", "quadrupole_coupling_size_MHz": 0.55, "highest_NQR_line_MHz": 0.151}, "O12": {"Vzz_1e21_V_per_m2": 1.5, "asymmetry": 0.55, "isotope": "17O", "quadrupole_coupling_size_MHz": 0.93, "highest_NQR_line_MHz": 0.265}, "O13": {"Vzz_1e21_V_per_m2": -0.93, "asymmetry": 0.98, "isotope": "17O", "quadrupole_coupling_size_MHz": 0.577, "highest_NQR_line_MHz": 0.153}, "O14": {"Vzz_1e21_V_per_m2": -0.7, "asymmetry": 0.84, "isotope": "17O", "quadrupole_coupling_size_MHz": 0.431, "highest_NQR_line_MHz": 0.117}, "O15": {"Vzz_1e21_V_per_m2": -1.6, "asymmetry": 0.13, "isotope": "17O", "quadrupole_coupling_size_MHz": 0.992, "highest_NQR_line_MHz": 0.297}, "O16": {"Vzz_1e21_V_per_m2": -1.9, "asymmetry": 0.02, "isotope": "17O", "quadrupole_coupling_size_MHz": 1.18, "highest_NQR_line_MHz": 0.353}, "O17": {"Vzz_1e21_V_per_m2": -1.95, "asymmetry": 0.77, "isotope": "17O", "quadrupole_coupling_size_MHz": 1.21, "highest_NQR_line_MHz": 0.331}, "O18": {"Vzz_1e21_V_per_m2": -1.56, "asymmetry": 0.82, "isotope": "17O", "quadrupole_coupling_size_MHz": 0.968, "highest_NQR_line_MHz": 0.264}, "O19": {"Vzz_1e21_V_per_m2": 2.2, "asymmetry": 0.4, "isotope": "17O", "quadrupole_coupling_size_MHz": 1.36, "highest_NQR_line_MHz": 0.397}, "O20": {"Vzz_1e21_V_per_m2": 1.72, "asymmetry": 0.65, "isotope": "17O", "quadrupole_coupling_size_MHz": 1.07, "highest_NQR_line_MHz": 0.299}}}, "ground_state": {"method": "r²SCAN", "program": "dft", "energy_above_hull_meV_per_atom": 35, "magnetic_order": "none"}, "notes_on_the_results": {"notes": ["Where the asymmetry is near 1, Vzz's sign and axis say little.", "The remaining notes are on the crystal's structure and ground state.", "The ground state's band edges weren't searched for again with spin–orbit coupling, so its gap with that may be too wide."]}, "run_times": {"this_property": ["r²SCAN single point with electric field gradients (40 atoms, 90 k-points): 51 s on 16 vCPUs (AMD EPYC)."]}}